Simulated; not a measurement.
{"formula": "Sr3GaN3", "space_group": "P6_3/m", "property": "vacancy", "of": {"defect": "Sr vacancy", "charge": 0}, "method": {"name": "r²SCAN supercell, relaxed in a fixed cell", "program": "dft", "known_error": "In 25 pure metals the vacancy's energy was 0.3 eV from the measured one on average and up to 1.1 eV off, and five vacancies other than O's in compounds with a gap were 0.2 to 1.1 eV too low; no alloy or metallic compound was checked, and of magnetic compounds only two oxides, whose O vacancies were 0.3 and 0.9 eV too high."}, "notes": ["It is in a supercell of 84 atoms that repeats every 10.8 Å.", "In the compound the chemical potential of Sr is at most its element's, and wherever it is lower, the vacancy costs less by as much.", "Only the neutral defect was calculated, though in a crystal with a gap a charged one may cost less."], "caution": "Some of these results are doubtful; see the notes after them.", "structure": {"cell": {"a": 7.57, "c": 5.408}, "sites": [["Sr", "6h", 0.358, 0.0719, 0.25], ["Ga", "2c", "1/3", "2/3", 0.25], ["N", "6h", 0.0956, 0.693, 0.25]], "relaxed_in": "r²SCAN", "starting_structure": "a measured one from the Crystallography Open Database"}, "values": {"formation_energy_with_its_atom_put_in_its_element_eV": 5.41, "element_as": "fcc Sr (space group Fm-3m, ferromagnetic in r²SCAN, unlike the real metal; the moments lower that metal by about 8 meV per Sr atom)", "change_of_net_moment_muB": 0.0}, "ground_state": {"method": "r²SCAN", "program": "dft", "energy_above_hull_meV_per_atom": 0, "magnetic_order": "none"}, "notes_on_the_results": {"notes": ["With no atom moved, it would take 6.68 eV in a run without spin, and perhaps far less with spin.", "Relaxing moves the nearest atoms: 5 N by between 0.96 Å inwards and 0.21 Å outwards; 1 Ga by 0.07 Å inwards. That counts only the distance from the site, and the whole move is up to 2.66 Å. The distances that shorten by 0.4 Å or more, to under 3.6 Å, are 1 N–N from 3.86 to 1.13 Å, 1 N–Sr from 5.33 to 3.05 Å, 2 N–Sr from 5.24 to 3.34 Å, 1 N–N from 3.86 to 2.56 Å and 1 N–N from 4.78 to 3.17 Å.", "The crystal's gap in r²SCAN is 0.89 eV, and the vacancy leaves 4.0 electrons in it, about 0.4 eV above the valence band.", "A learned potential (PET-OMat) gave DFT its first guess. It also pushed the atoms around this vacancy to look for other minima, and the lowest that it reached in that way led DFT to the form that counts. Such a search can miss a still lower one. Four further starting structures for DFT had a new bond between two of the vacancy's anions. Those gave no clearly lower form. Also relaxed: the same site from its first guess, 0.09 eV higher (its largest move is N's 0.21 Å); the same site from a starting structure with bonded anions, 0.22 eV higher (its largest move is N's 2.71 Å, its shortest new contact is N–N at 1.14 Å and its highest filled level lies about 0.5 eV above the valence band); the same site from a starting structure with bonded anions, 0.59 eV higher (its largest move is N's 1.99 Å, its shortest new contact is N–N at 1.38 Å and its highest filled level lies about 0.5 eV above the valence band); the same site from a starting structure with bonded anions, 0.76 eV higher.", "The remaining notes are on the crystal's structure and ground state.", "At its size, the gap in r²SCAN is typically 20 to 40% too narrow, by our tests, and can be under half the real one."]}, "run_times": {"this_property": ["The learned potential PET-OMat, relaxations of a supercell with a vacancy (83 atoms, 1 defect position): 67 s on 16 vCPUs (AMD EPYC).", "r²SCAN relaxation in a fixed cell, 9 runs (12 k-points): from 81 s (84 atoms, 4 steps) to 5.9 min (83 atoms, spin-polarised, 9 steps) on 16 vCPUs (AMD EPYC), summing to 29 min.", "r²SCAN single point, 17 runs (83 atoms): from 71 s (12 k-points) to 4.9 min (36 k-points, spin-polarised) on 16 vCPUs (AMD EPYC), summing to 43 min.", "r²SCAN single point, 2 runs (14 atoms): 10 s (72 k-points) and 14 s (216 k-points) on 4 vCPUs (AMD EPYC).", "Together these used 19 vCPU-hours.", "Its runs, timed or not, include those on the perfect crystal, but not any shared ones behind its element's energy."]}}